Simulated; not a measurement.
{"formula": "Hf4Al2CN", "space_group": "P-3m1", "property": "Bader charges", "method": {"name": "r²SCAN, with Bader's analysis of the density", "program": "our DFT code", "known_error": "In our tests on over 100 crystals, our DFT code's and VASP's mean charges of an element differed by 0.01 e in the median, and by about 0.3 e at most, in perchlorates, where our DFT code's match a calculation with all the electrons."}, "notes": ["Sites are numbered by element in the order of the structure's list, and are given only where an element's atoms differ by 0.05 e or more.", "A Bader charge is not an oxidation state: in a salt it's usually smaller, and in an alloy it also counts how the atoms share the space.", "Our own script averages the atoms' charges, and gives any maximum of the density on a bond between two like atoms of a non-metal or metalloid to those atoms.", "Electrons between the atoms, as in an electride, count as an atom's unless the density has a maximum there.", "The values leave out spin–orbit coupling."], "values": {"mean_charges_e": {"Hf": 1.5, "Al": -0.89, "C": -2.22, "N": -1.99}, "charges_of_unlike_sites_e": {"Hf1": 1.56, "Hf2": 1.44}, "mean_basin_volumes_Å3": {"Hf": 14.3, "Al": 22.9, "C": 13.4, "N": 11.9}}, "structure": {"cell": {"a": 3.225, "c": 14.264}, "sites": [["Hf", "2d", "1/3", "2/3", 0.0889], ["Hf", "2d", "1/3", "2/3", 0.4119], ["Al", "2d", "1/3", "2/3", 0.7478], ["C", "1a", 0, 0, 0], ["N", "1b", 0, 0, 0.5]], "relaxed_in": "r²SCAN", "starting_structure": "a calculated one, made by putting other elements into a structure from the Materials Project or the Crystallography Open Database and relaxing it with the learned potential PET-OMat"}, "ground_state": {"method": "r²SCAN", "program": "our DFT code", "energy_above_hull_meV_per_atom": 56, "magnetic_order": "none"}, "run_times": {"this_property": ["Our DFT code, r²SCAN single point with Bader charges (8 atoms, 900 k-points): 33 s on 4 vCPUs (AMD EPYC)."]}}